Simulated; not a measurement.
{"fragment": "Co(CH2CHCH2)(CO)3", "formula": "CoC6H5O3", "covered_by": "Co*, 32 in the cell, or 20.5 a nm²", "face": "CoSi(100)", "about": "Part of a network of reactions for the thermal atomic layer deposition of CoSi on itself. The slab was cut from the crystal at rev-vdW-DF2's lattice (a = 4.419 Å), and is 7.5 Å thick, with its lowest 50% of atoms held and Co and Si outermost. In rev-vdW-DF2 it had the lowest surface energy, by only 1 to 3%, of 29 endings of 6 low-index faces that aren't polar, each in its smallest cell, at chemical potentials midway between those of the film's equilibria with its two neighbouring solids. In rev-vdW-DF2's tests of this slab with Cl, CO and an adatom, a finer k-mesh than the energies' moved an energy of adsorption by up to 0.008 eV (0.5%), a wider cell (where the site was the same) by 0.005 eV (0.3%), and more held layers by 0.01 eV (0.7%), where the percentages are of those energies' mean size. The clean slab has no moment in rev-vdW-DF2, but r²SCAN+rVV10 has a magnetic state that is 20 meV an atom lower, which isn't used.", "method": "Plane-wave PAW DFT in our DFT code. rev-vdW-DF2 made the structures and vibrations, from starts that learned potentials proposed, and r²SCAN+rVV10, optB88-vdW and RPBE are single points on those structures. optB88-vdW is close kin to rev-vdW-DF2, so their agreement shows little. RPBE has no dispersion, so it binds large fragments too weakly, to the slab and to each other. A star marks what is adsorbed. Energies are electronic, with no zero-point energy unless they say so. PET-MAD ran with D3 dispersion. The slab is Co64Si64, with its lowest 64 atoms held, in a cell of 1.56 nm² by 27.5 Å, with a dipole correction. Its k-mesh is 2×2 shifted for structures and 2×2 shifted for energies, which are extrapolated from a Gaussian smearing of 0.2 eV. Each energy had a search for lower electronic states. rev-vdW-DF2's also tested for a magnet, and the other methods have spin only where it found one. In a bond or a structure the slab's atoms are marked (s) and the layer's (l), and z is from the slab's highest atom under the layer alone. Atoms count as bonded within 1.22 times the sum of their covalent radii plus 0.1 Å, and hollows of different stacking aren't told apart. Wavenumbers are with the slab held still, so by the reduced mass the stretch of a bond to one of its atoms is too low, by up to about half where that atom is much the lighter. The layer is held still too, so the stretch of a heavy atom's bond to one of its light atoms can be several times too low. The layer serves as the surface. Its atoms stay near their places in the lowest arrangement found in which all touch the slab, and none of the slab's moves by over about 1.8 Å. Each energy is taken against that layer alone. Whatever the equation names is added to the whole layer. Whether such a layer would form, or last at a process's temperature, isn't tested here.", "the_layer_alone_in_rev-vdW-DF2": {"copies_by_their_bonds": {"Co to 1 Co and 1 Si": 16, "Co to 2 Co and 3 Si": 8, "Co to 3 Co and 2 Si": 8}, "contacts_of_bonding_length_between_copies": {"Co–Co": 96}}, "known_errors": ["Against 9 binding energies of H, O and small molecules on Ru, Rh and Ir, derived from measurements, the mean absolute error was 0.33 eV (29% of the mean size) in rev-vdW-DF2, 0.49 (43%) in r²SCAN+rVV10, 0.33 (29%) in optB88-vdW and 0.29 (25%) in RPBE. In rev-vdW-DF2, all of them were too strong. RPBE's error is mostly that of NH₃ and two alkanes, which it binds too weakly or not at all. In rev-vdW-DF2, 7 differences between them of over 0.2 eV (0.61 on average) were 25% off, and 100% had the right sign. So rev-vdW-DF2 missed our pass mark (0.2 eV and 25%, with differences under 50% off and 85% right in sign). Trends between faces are barely tested. No measured case had a halogen, a precursor or a large ligand, or was on Mo or a compound.", "In all 26 whole reactions that were checked against tabulated enthalpies (of metal halides, carbonyls and RuO₄), all four methods put the way from the gaseous precursor to the film too far uphill, by a mean 1.6 to 1.9 eV a molecule (47% to 57% of the mean size). Their spread doesn't show this error, and how it's shared among the steps is unknown.", "That check is of clean faces. Among spectators only two values were checked, water's binding among O on Ru and CO's barrier to burning among O on Rh (with 0.44 of a layer, against the measured 0.5), and the mean absolute error was 0.18 eV (20% of the mean size) in rev-vdW-DF2, 0.33 (37%) in r²SCAN+rVV10, 0.18 (21%) in optB88-vdW and 0.27 (30%) in RPBE. These are too few for a pass.", "A lower arrangement may exist. A fragment that is no step's reactant has seldom had such a start.", "Of 161 random states and tops on covered faces, a search twice as long from another seed found one lower by over 0.1 eV for 29 (18%), by 1.12 eV at most, and only a higher one for 25. It found one for 1 of the 2 that had none.", "In 14 random cases with no spin in the narrower cells, VASP's r²SCAN+rVV10 gave the saddles' heights over their two ends within 0.008 eV of this program's on average (1.0% of their mean size), and 0.04 eV at worst."], "search": "The learned potential PET-MAD relaxed 112 starts, and then 96 changes to the lowest. The starts brought the free molecule down onto the layer, and as that could bond its centre to the surface, 72 more were docked. Another learned potential relaxed the lowest again, with more starts. DFT relaxed 4 of the proposed structures.", "reaction": "Co(CH2CHCH2)(CO)3(g) → Co(CH2CHCH2)(CO)3*", "its_energy_eV": {"covered": {"rev-vdW-DF2": -4.1, "optB88-vdW": -3.88, "RPBE": -1.43, "signs": "agree"}}, "in_rev-vdW-DF2": {"bonded": "Co to 5 Co; C to 2 Co; C to 1 Co (×2); C to 3 Co (×2); O to 2 Co; O to 1 Co", "bonds_to_the_slab_Å": {"Co1–Co(l)": [2.38, 2.44, 2.48, 2.51, 2.62], "C2–Co(l)": [2.14, 2.16], "C5–Co(l)": [2.08], "C10–Co(l)": [2.06], "C12–Co(l)": [1.89, 2.03, 2.09], "O13–Co(l)": [2.06, 2.09], "C14–Co(l)": [1.98, 2.06, 2.07], "O15–Co(l)": [1.95]}, "own_bonds_Å": {"C2–C5": 1.44, "Co1–C7": 2.07, "C5–C7": 1.46, "Co1–C10": 1.82, "C10–O11": 1.17, "Co1–C12": 1.88, "C12–O13": 1.29, "Co1–C14": 1.88, "C14–O15": 1.26}, "bader_charge_e": -1.66, "bader_charges_e": {"Co1": 0.48, "C2": -0.27, "C5": -0.09, "C7": -0.1, "C10": 0.76, "O11": -1.09, "C12": 0.21, "O13": -1.07, "C14": 0.31, "O15": -1.07}, "work_function_eV": {"the_layer_alone": 5.01, "with_it": 5.05}, "moment_of_the_cell_μB": {"the_layer_alone": 54.99, "with_it": 51.06}, "wavenumbers_cm-1": "51 110 118 141 147 150 163 192 196 209 278 302 309 326 330 361 378 409 423 435 443 469 473 476 543 701 754 877 894 921 981 988 1166 1195 1233 1333 1390 1414 1436 1862 2866 2999 3016 3023 3096", "sum_of_the_atoms_moments_without_their_signs_μB": {"about": "Some moments are opposed, so a change in the cell's moment may be one of their order.", "the_layer_alone": 56.4, "with_it": 53.1}, "structure_Å": "Co1 0.00 0.00 3.38; C2 3.38 0.03 4.05; H3 3.33 -1.06 4.18; H4 4.38 0.48 4.25; C5 2.28 0.77 4.60; H6 2.46 1.84 4.79; C7 1.06 0.21 5.15; H8 1.14 -0.80 5.57; H9 0.50 0.90 5.79; C10 -1.61 0.04 4.22; O11 -2.34 0.03 5.14; C12 0.35 1.81 3.01; O13 0.12 2.93 3.62; C14 0.69 -1.74 3.25; O15 1.39 -2.52 3.95; Co(l) -0.90 -2.13 2.15; Co(l) -0.15 1.33 1.25; Co(l) 1.03 -0.95 1.39; Co(l) -2.07 0.06 2.22; Co(l) 2.15 0.88 2.53; Co(l) 4.45 -0.09 2.17; Co(l) 1.45 3.19 2.03; Co(l) -0.95 3.95 2.17; Co(l) 1.52 -3.29 2.15"}, "notes": ["So that value says nothing of the layer's effect, and isn't given."], "doubts": ["Some of these results are doubtful; see the notes after them."], "notes_on_the_results": {"doubts": ["Co(CH2CHCH2)(CO)3* has a moment, but r²SCAN+rVV10 would make the whole slab a magnet. So that method ran without spin, and its energy includes rev-vdW-DF2's change with spin, of -5.56 eV.", "Co(CH2CHCH2)(CO)3* has a moment in RPBE that differs from rev-vdW-DF2's by over 2 μB, so that energy may include the slab's own magnetism.", "In rev-vdW-DF2 2 of 4 starts of Co(CH2CHCH2)(CO)3* didn't stay as they were. The lowest of those became Co(CH2CHCH2)(CO)2* + CO*, 0.58 eV below the given state, which may be short-lived.", "On PET-MAD 14 of 112 starts of Co(CH2CHCH2)(CO)3* broke up, so it may split as it lands. Its state is only the lowest that stayed whole.", "The layer alone has a moment, but r²SCAN+rVV10 would make the whole slab a magnet. So that method ran without spin, and its energy includes rev-vdW-DF2's change with spin, of -6.51 eV."]}, "run_times": ["a search for a fragment's layers with the learned potential PET-MAD (165 atoms): 9,446 s on 16 vCPUs (AMD EPYC).", "anneals by molecular dynamics, and relaxations with a learned potential, and not DFT (160 atoms): 124 s on one shared H100.", "relaxations with a learned potential, and not DFT, 2 runs (160 to 175 atoms): 2 to 56 s each on one shared H100.", "rev-vdW-DF2 relaxation of a slab in our DFT code, 8 runs (160 to 175 atoms): 483 to 1,655 s each on 16 vCPUs (AMD EPYC, Intel Xeon).", "rev-vdW-DF2 single point on a slab in our DFT code, with a search for lower electronic states, 6 runs (160 to 175 atoms): 71 to 1,157 s each on 16 vCPUs (AMD EPYC, Intel Xeon).", "a search for a fragment's poses with the learned potential PET-MAD (175 atoms): 3,694 s on 16 vCPUs (AMD EPYC).", "r²SCAN+rVV10 single point on a slab in our DFT code, with a search for lower electronic states, 2 runs (160 to 175 atoms): 313 to 435 s each on 16 vCPUs (AMD EPYC, Intel Xeon).", "optB88-vdW single point on a slab in our DFT code, with a search for lower electronic states, 2 runs (160 to 175 atoms): 608 to 1,879 s each on 16 vCPUs (AMD EPYC).", "RPBE single point on a slab in our DFT code, with a search for lower electronic states, 2 runs (160 to 175 atoms): 1,016 to 1,045 s each on 16 vCPUs (AMD EPYC).", "rev-vdW-DF2 force constants of an adsorbate by finite differences in our DFT code, 3 runs (175 atoms): 2,130 to 6,895 s each on 16 vCPUs (AMD EPYC, Intel Xeon)."]}